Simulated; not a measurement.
{"step": "Si3H8* → SiH3SiHSiH3* + H*", "covered_by": "O*, 15 in the cell, or 12.1 a nm²", "face": "tetragonal MoSi₂(112)", "about": "Part of a network of reactions for the thermal atomic layer deposition of MoSi2 on itself. The slab was cut from the crystal at rev-vdW-DF2's lattice (a = 3.215, c = 7.867 Å), and is 8.3 Å thick, with its lowest 57% of atoms held and Si outermost. In rev-vdW-DF2 it had the lowest surface energy of 19 endings of 9 low-index faces that aren't polar, each in its smallest cell, at chemical potentials midway between those of the film's equilibria with its two neighbouring solids. In rev-vdW-DF2's tests of this slab with Cl, CO and an adatom, a finer k-mesh than the energies' moved an energy of adsorption by up to 0.02 eV (1.8%), a wider cell (where the site was the same) by 0.03 eV (2.3%), and more held layers by 0.09 eV (7.4%), where the percentages are of those energies' mean size. Its outer atoms shift off their symmetric places, in patterns that lie within 0.02 eV a cell of one another. The film is taken to be this form of the crystal, though it may grow in another, or be amorphous.", "method": "Plane-wave PAW DFT in our DFT code. rev-vdW-DF2 made the structures and vibrations, from starts that learned potentials proposed, and r²SCAN+rVV10, optB88-vdW and RPBE are single points on those structures. optB88-vdW is close kin to rev-vdW-DF2, so their agreement shows little. RPBE has no dispersion, so it binds large fragments too weakly, to the slab and to each other. A star marks what is adsorbed. Energies are electronic, with no zero-point energy unless they say so. PET-MAD ran with D3 dispersion. The slab is Mo24Si60, with its lowest 48 atoms held, in a cell of 1.24 nm² by 27.5 Å, with a dipole correction. Its k-mesh is 2×2 shifted for structures and 3×3 for energies, which are extrapolated from a Gaussian smearing of 0.2 eV. Each energy had a search for lower electronic states. rev-vdW-DF2's also tested for a magnet, and the other methods have spin only where it found one. In a bond or a structure the slab's atoms are marked (s) and the layer's (l), and z is from the slab's highest atom under the layer alone. Atoms count as bonded within 1.22 times the sum of their covalent radii plus 0.1 Å, and hollows of different stacking aren't told apart. Wavenumbers are with the slab held still, so by the reduced mass the stretch of a bond to one of its atoms is too low, by up to about half where that atom is much the lighter. The layer is held still too, so the stretch of a heavy atom's bond to one of its light atoms can be several times too low. The layer's copies are spectators, and whatever the equation names is added to them. Every structure has that same count, which stay whole on the slab but are arranged anew, and its energy is taken against the layer alone, as its own search arranged it, which needn't be the lowest way. What is added can squeeze the spectators into the rest of a small cell, which can cost more than on a wide face at this coverage. Only a metal atom that is added, bare or in a complex, may bond to spectators, and not if one of its ligands is their like. Any other bond to one counts as another species, and so as another step. Whether such a layer would form, or last at a process's temperature, isn't tested here. Each reactant and product is at its lowest found, in a cell of its own with the whole layer. But Si3H8* was sought by landing the free molecule, so a lower form may lie behind a barrier. A path may pass through such a form, and the values still count from the given one.", "the_layer_alone_in_rev-vdW-DF2": {"copies_by_their_bonds": {"O to 2 Si": 9, "O to 1 Mo and 2 Si": 6}, "it_rebuilds_the_face": "It moves atoms of the slab by up to about 1.5 Å."}, "search": "The learned potential PET-MAD began 18 scans and 40 guesses with the bonds half made, tried tops in 112 further arrangements of the spectators, and refined the lowest. DFT tried 3 of its lowest paths, and a lower one may exist. Moves between sites, of the spectators too, are taken to be faster than the step.", "known_errors": ["Against 15 barriers of small molecules on Ru, Rh, Ir and NiAl, derived from measurements (three are those of functionals that match molecular beams, one of them RPBE), the mean absolute error was 0.41 eV (46% of the mean size) in rev-vdW-DF2, 0.50 (55%) in r²SCAN+rVV10, 0.35 (39%) in optB88-vdW and 0.16 (18%) in RPBE. On average rev-vdW-DF2 put the 7 from the gas 0.56 eV (77%) too low, the 5 splittings on the surface 0.29 eV (31%) too low and the 3 recombinations 0.28 eV (22%) too high. In rev-vdW-DF2, 29 differences between them of over 0.2 eV (0.87 on average) were 58% off, and 86% had the right sign. So rev-vdW-DF2 missed our pass mark (0.2 eV and 25%, with differences under 50% off and 85% right in sign). RPBE met it. Trends between faces are barely tested. No measured case had a halogen, a precursor or a large ligand, or was on Mo or a silicide.", "That check is of clean faces. Among spectators only two values were checked, water's binding among O on Ru and CO's barrier to burning among O on Rh (with 0.44 of a layer, against the measured 0.5), and the mean absolute error was 0.18 eV (20% of the mean size) in rev-vdW-DF2, 0.33 (37%) in r²SCAN+rVV10, 0.18 (21%) in optB88-vdW and 0.27 (30%) in RPBE. These are too few for a pass.", "A lower arrangement may exist. A fragment that is no step's reactant has seldom had such a start.", "Of 161 random states and tops on covered faces, a search twice as long from another seed found one lower by over 0.1 eV for 29 (18%), by 1.12 eV at most, and only a higher one for 25. It found one for 1 of the 2 that had none.", "In 14 random cases with no spin in the narrower cells, VASP's r²SCAN+rVV10 gave the saddles' heights over their two ends within 0.008 eV of this program's on average (1.0% of their mean size), and 0.04 eV at worst."], "outcome": "The top is a saddle that was converged on DFT's forces, with a negative curvature along its mode. DFT relaxations from its two sides gave the structures before and after it. Those could stop at 0.05 eV/Å, so either may be a shelf and no true minimum.", "top_above_the_reactants_eV": {"covered": {"rev-vdW-DF2": 1.23, "r²SCAN+rVV10": 1.17, "optB88-vdW": 1.32, "RPBE": 1.16, "range": "0.16 eV, 13% of their mean size (0.15 eV without RPBE)"}, "clean": {"rev-vdW-DF2": 0.38, "r²SCAN+rVV10": 0.33, "optB88-vdW": 0.46, "RPBE": 0.43}}, "top_above_the_free_molecule_eV": {"covered": {"rev-vdW-DF2": 0.46, "r²SCAN+rVV10": 0.41, "optB88-vdW": 0.39, "RPBE": 1.42, "range": "1.03 eV, 154% of their mean size (0.07 eV without RPBE)", "signs": "agree"}, "clean": {"rev-vdW-DF2": -0.16, "r²SCAN+rVV10": -0.19, "optB88-vdW": -0.18, "RPBE": 0.7}}, "top_above_the_products_eV": {"covered": {"rev-vdW-DF2": 1.58, "r²SCAN+rVV10": 1.76, "optB88-vdW": 1.56, "RPBE": 1.24, "range": "0.52 eV, 34% of their mean size (0.20 eV without RPBE)"}, "clean": {"rev-vdW-DF2": 1.6, "r²SCAN+rVV10": 1.71, "optB88-vdW": 1.67, "RPBE": 1.65}}, "reaction_energy_eV": {"covered": {"rev-vdW-DF2": -0.36, "r²SCAN+rVV10": -0.6, "optB88-vdW": -0.24, "RPBE": -0.08, "range": "0.52 eV, 162% of their mean size (0.36 eV without RPBE)", "signs": "agree"}, "clean": {"rev-vdW-DF2": -1.22, "r²SCAN+rVV10": -1.37, "optB88-vdW": -1.2, "RPBE": -1.22}}, "rise_of_the_top_from_the_clean_face_eV": {"rev-vdW-DF2": 0.63, "r²SCAN+rVV10": 0.6, "optB88-vdW": 0.57, "RPBE": 0.72, "range": "0.15 eV, 24% of their mean size (0.06 eV without RPBE)", "signs": "agree"}, "rates": {"about": "By transition-state theory, at kT/h over the highest in free energy of the top and the two sides, with no tunnelling, diffusion or count of equivalent paths. Where two fragments meet, a constant is per site, and is to be multiplied by both coverages. The adsorbate's atoms vibrate harmonically on a rigid slab, with imaginary modes and those under 50 cm⁻¹ raised to that, which understates the entropy of what is loosely bound. They leave out the layer's own vibrations and the entropy of its arrangements.", "°C": [200, 300, 400], "forward": {"rev-vdW-DF2_zero_point_change_to_the_top_eV": -0.04, "rev-vdW-DF2_prefactor_over_the_top_at_300_°C_per_s": "4.1e+12", "log10_rate_constant_per_s": {"rev-vdW-DF2": [0.0, 2.2, 3.8], "r²SCAN+rVV10": [0.6, 2.7, 4.2], "optB88-vdW": [-1.0, 1.4, 3.1], "RPBE": [0.7, 2.8, 4.3], "range": [1.7, 1.4, 1.2], "range_without_RPBE": [1.6, 1.3, 1.1]}}, "backward": {"rev-vdW-DF2_zero_point_change_to_the_top_eV": -0.05, "rev-vdW-DF2_prefactor_over_the_top_at_300_°C_per_s": "1.3e+14", "log10_rate_constant_per_s": {"rev-vdW-DF2": [-2.3, 0.6, 2.7], "r²SCAN+rVV10": [-4.2, -0.9, 1.4], "optB88-vdW": [-2.0, 0.9, 2.9], "RPBE": [1.3, 3.6, 5.3], "range": [5.5, 4.5, 3.9], "range_without_RPBE": [2.2, 1.8, 1.5]}}, "from_the_gas": {"about": "Of an ideal gas that is trapped at every collision, and then either leaves or takes this step, on 15 sites a nm². It assumes a free way to where the path begins, which may be a ready hole in the layer, so the real chance may be orders of magnitude lower.", "collisions_per_site_and_s_at_10_Pa": [8400.0, 7600.0, 7000.0], "log10_chance_per_collision_if_the_way_in_is_free": {"rev-vdW-DF2": [-9.9, -8.9, -8.2], "r²SCAN+rVV10": [-9.3, -8.4, -7.8], "optB88-vdW": [-9.2, -8.3, -7.6], "RPBE": [-20.1, -17.3, -15.3], "range": [10.9, 9.0, 7.7], "range_without_RPBE": [0.7, 0.6, 0.6]}}}, "in_rev-vdW-DF2": {"apart": {"Si3H8*": "H to 1 Si", "H*": "H to 1 Mo and 1 Si", "SiH3SiHSiH3*": "H to 1 Si; Si to 1 Si"}, "along_the_path": {"before": {"eV_against_the_top_on_the_structures_mesh": -1.18, "parting_Si5–H7_Å": 1.57, "bonded": "H to 1 Si"}, "top": {"eV_against_the_top_on_the_structures_mesh": 0.0, "parting_Si5–H7_Å": 2.12, "bonded": "Si to 1 Si; H to 1 Si"}, "after": {"eV_against_the_top_on_the_structures_mesh": -1.58, "parting_Si5–H7_Å": 3.28, "bonded": "Si to 1 Si; H to 1 Mo and 1 Si"}}, "at_the_top": {"bonds_to_the_slab_Å": {"Si5–Si(s)": [2.61], "H7–Si(s)": [1.58]}, "own_bonds_Å": {"Si1–H2": 1.5, "Si1–H3": 1.49, "Si1–H4": 1.49, "Si1–Si5": 2.35, "Si5–H6": 1.5, "Si5–Si8": 2.35, "Si8–H9": 1.49, "Si8–H10": 1.49, "Si8–H11": 1.5}, "bader_charge_e": -0.28, "bader_charges_e": {"Si1": 2.06, "Si5": 0.52, "Si8": 2.05}, "work_function_eV": {"the_layer_alone": 5.82, "with_it": 5.5}, "wavenumbers_cm-1": "1010i 27 44 64 98 105 124 205 211 221 371 413 426 484 496 541 624 674 719 822 851 905 915 921 924 1668 2129 2134 2140 2159 2172 2180 2190", "to_the_nearest_spectators_Å": ["H7–O(l) 2.39", "H7–O(l) 2.45", "H4–O(l) 2.82"], "structure_Å": "Si1 0.00 0.00 3.66; H2 0.58 0.03 5.05; H3 -1.44 -0.37 3.74; H4 0.18 1.34 3.04; Si5 1.22 -1.67 2.54; H6 2.66 -1.28 2.50; H7 1.50 -1.56 0.44; Si8 1.08 -3.78 3.58; H9 -0.32 -4.29 3.56; H10 2.01 -4.75 2.93; H11 1.50 -3.58 5.00; Si(s) 0.15 -2.36 0.26; O(l) 0.98 0.70 -0.16; O(l) 3.46 -0.08 0.36; O(l) -0.19 2.88 0.71"}}, "notes": ["Si3H8* is bound differently on the clean face (no bond to the slab), so the two faces' values are of unlike states.", "In RPBE the reactant lies above the free molecule at this structure, so barriers and rates from that state mean little there."], "notes_on_the_results": {"doubts": ["Si3H8*, with the layer, moves an atom of the slab by about 1.46 Å, so it doesn't simply lie on the face as that was cut.", "H*, with the layer, moves an atom of the slab by about 1.48 Å, so it doesn't simply lie on the face as that was cut.", "SiH3SiHSiH3*, with the layer, moves an atom of the slab by about 1.45 Å, so it doesn't simply lie on the face as that was cut.", "The top, with the layer, moves an atom of the slab by about 1.45 Å, so it doesn't simply lie on the face as that was cut."]}, "run_times": ["a search for a fragment's layers with the learned potential PET-MAD (105 atoms): 2,355 s on 16 vCPUs (AMD EPYC).", "anneals by molecular dynamics, and relaxations with a learned potential, and not DFT (99 atoms): 109 s on one shared H100.", "relaxations with a learned potential, and not DFT (99 atoms): 1 s on one shared H100.", "rev-vdW-DF2 relaxation of a slab in our DFT code, 5 runs (99 atoms): 56 to 125 s each on 16 vCPUs (AMD EPYC).", "rev-vdW-DF2 single point on a slab in our DFT code, with a search for lower electronic states, 4 runs (99 to 110 atoms): 34 to 382 s each on 16 vCPUs (AMD EPYC).", "a search for a fragment's poses with the learned potential PET-MAD (95 atoms): 628 s on 16 vCPUs (AMD EPYC).", "a search for a step's saddles with the learned potential PET-MAD, 2 runs (95 to 110 atoms): 1,025 to 1,988 s each on 16 vCPUs (AMD EPYC).", "a search for a fragment's poses among spectators with the learned potential PET-MAD (110 atoms): 527 s on 16 vCPUs (AMD EPYC).", "rev-vdW-DF2 search for a saddle and its ends in our DFT code, with the learned potential PET-MAD choosing the steps (110 atoms): 1,378 s on 16 vCPUs (AMD EPYC).", "r²SCAN+rVV10 single point on a slab in our DFT code, with a search for lower electronic states, 2 runs (99 to 110 atoms): 184 to 235 s each on 16 vCPUs (AMD EPYC, Intel Xeon).", "optB88-vdW single point on a slab in our DFT code, with a search for lower electronic states, 2 runs (99 to 110 atoms): 39 to 73 s each on 16 vCPUs (AMD EPYC).", "RPBE single point on a slab in our DFT code, with a search for lower electronic states, 2 runs (99 to 110 atoms): 40 to 50 s each on 16 vCPUs (AMD EPYC).", "rev-vdW-DF2 force constants of an adsorbate by finite differences in our DFT code, 2 runs (110 atoms): 431 to 526 s each on 16 vCPUs (AMD EPYC)."]}